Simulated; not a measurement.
{"formula": "Cu2GeS3", "space_group": "Cc", "property": "the band gap in the modified Becke–Johnson potential, a semilocal stand-in for a hybrid", "method": {"name": "the mBJ potential, starting from the crystal as relaxed in r²SCAN", "program": "VASP 6.6.1", "run_in": "mBJ", "in_general": "Tran and Blaha's potential (2009) is made for gaps. It is self-consistent on the ground state's structure and magnetic order, without spin–orbit coupling. In our tests against measured gaps, it erred by 0.2 eV without bias for 29 common s–p semiconductors, where r²SCAN was 0.55 too low. mBJ averaged 0.7 too low for wide-gap insulators, 0.4 for empty d shells and 1.3 for copper(I). Open d shells can be far off. VASP gives the potential and its levels, and our own scripts find the band edges.", "caveats": ["The authors of mBJ fitted its two parameters to the measured band gaps of 23 solids, and this crystal may have been among them."]}, "structure": {"cell": {"a": 6.423, "b": 11.211, "c": 6.443, "beta": 109.05}, "sites": [["Cu", "4a", 0, 0.0848, 0], ["Cu", "4a", 0.0043, 0.2521, 0.4993], ["Ge", "4a", 0.02, 0.4126, 0.0186], ["S", "4a", 0.3796, 0.0824, 0.1328], ["S", "4a", 0.3807, 0.2471, 0.6259], ["S", "4a", 0.384, 0.4155, 0.1243]], "relaxed_in": "r²SCAN", "starting_structure": "a calculated one from the Materials Project"}, "values": {"band_gap_in_mBJ_in_eV": 0.71, "excess_of_the_least_direct_gap_over_the_band_gap_in_mBJ_in_eV": 0}, "notes_on_the_results": {"notes": ["Band gap in mBJ, by VASP, on the structure that r²SCAN gave: 0.71 eV, direct, at Γ.", "The potential's strength c, which follows from the cell's mean of |∇ρ|/ρ, is 1.26. Becke and Johnson's own potential has c = 1.", "Band gap in r²SCAN itself, by our DFT code in the ground state: 0.43 eV, direct, at Γ."]}, "run_times": {"this_calculation": ["VASP, mBJ ground state and band-edge search (12 atoms, 100 k-points): 11 min on 16 vCPUs (AMD EPYC)."]}}